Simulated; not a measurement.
{"formula": "C12H6O3", "space_group": "C2/c", "property": "effective masses", "method": {"name": "r²SCAN+rVV10 without spin–orbit coupling or phonons, as the bare bands' conductivity masses, averaged over each edge's carriers at 300 K", "program": "The DFT code and BoltzTraP2 26.3.1"}, "notes": ["A carrier's mass is the harmonic mean over directions.", "The distance to the next band is the least at one k-point, among the states within 0.1 eV of the edge.", "Values are capped at 50 mₑ. A heavier mass is only rough, and the interpolation's noise can make it far too light.", "Coordinates of k are in the reciprocal axes of the conventional cell.", "The remaining notes are on the crystal's structure and ground state.", "In a crystal of molecules, the gap in r²SCAN+rVV10 was typically 35 to 45% narrower than by G₀W₀ in our tests."], "values": {"electron_mass_mₑ": 4.5, "electron_masses_by_direction_mₑ": {"along c": 3.2, "along b": 3.3, "normal to the bc plane": 18}, "electron_density_of_states_mass_mₑ": 6.0, "effective_density_of_conduction_states_at_300_K_per_cm3": 3.7e+20, "conduction_bottom_at": "near k = (0, 0.5, 0)", "distance_to_the_next_conduction_band_eV": 0.16, "hole_mass_mₑ": 3.1, "hole_masses_by_direction_mₑ": {"along c": 1.5, "along b": 3.2, "normal to the bc plane": "over 50"}, "hole_density_of_states_mass_mₑ": 4.9, "effective_density_of_valence_states_at_300_K_per_cm3": 2.8e+20, "valence_top_at": "near k = (0, 0.5, 0)", "distance_to_the_next_valence_band_eV": 0.05}, "structure": {"cell": {"a": 15.003, "b": 8.669, "c": 6.915, "beta": 116.89}, "sites": [["C", "8f", 0.0506, 0.0089, 0.2646], ["C", "8f", 0.0508, 0.2968, 0.2638], ["C", "8f", 0.0771, 0.4478, 0.271], ["C", "8f", 0.1013, 0.153, 0.278], ["C", "8f", 0.1168, 0.1044, 0.7835], ["C", "8f", 0.1942, 0.1151, 0.304], ["H", "8f", 0.1133, 0.2283, 0.7847], ["H", "8f", 0.1441, 0.5047, 0.2881], ["H", "8f", 0.2416, 0.3181, 0.6757], ["O", "4e", 0, 0.5404, 0.25], ["O", "8f", 0.2045, 0.0413, 0.808]], "relaxed_in": "r²SCAN+rVV10", "starting_structure": "a measured one from the Crystallography Open Database"}, "ground_state": {"method": "r²SCAN+rVV10", "program": "dft", "energy_above_hull_meV_per_atom": 368, "magnetic_order": "none"}, "notes_on_the_results": {"notes": ["Holes, whose edge lies at a point near k = (0, 0.5, 0): 1.52 mₑ along c, 3.25 along b and 120 normal to the bc plane, with a harmonic mean of 3.08. Their density-of-states mass, with all bands and valleys, is 4.95 mₑ. At the edge's own wavevector, the next band lies 0.27 eV lower. Among the states within 0.1 eV of the edge, that vertical distance falls to about 0.05 eV.", "The remaining notes are on the crystal's structure and ground state.", "Its volume ends 6% smaller than in the measured structure from which it began. The calculation leaves out thermal and zero-point expansion."], "on_the_method": {"known_error": "We have no test on crystals of molecules or on bands as narrow as its electrons' and holes', whose masses depend strongly on the functional, and whose real carriers often hop as small polarons."}}, "run_times": {"this_property": ["r²SCAN+rVV10 single point with band energies, 5 runs (42 atoms, 30 k-points): from 9 s (bands at 42 k-points) to 28 s (bands at 320 k-points) on 16 vCPUs (AMD EPYC), summing to 1.8 min.", "BoltzTraP2, band interpolation and Boltzmann transport (42 atoms, 7 bands, 543 irreducible k-points): 5 s on 4 vCPUs (Intel Xeon).", "Together these used 30 vCPU-minutes."]}}